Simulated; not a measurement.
{"formula": "AgZn2MnS4", "space_group": "I-42m", "property": "magnetic moments under pressure", "method": {"name": "r²SCAN, from cells of slightly less and more volume with the shape and atoms relaxed, at 0 K", "program": "dft", "known_error": "In our tests of r²SCAN on three strongly magnetic metals, the net moment's fall with pressure was within 12% of the measured one in two of them, but three times too small in YFe₂, and in 29 crystals whose d ln m/d ln V was 1 or more, another meta-GGA found no magnetic order in half, and typically differed by a factor of two in the rest."}, "notes": ["The remaining notes are on the crystal's structure and ground state.", "Without a U, r²SCAN can turn an insulating sulfide or selenide with moments into a metal, as r²SCAN did GaV₄S₈ in our tests, though most such metals had no gap in HSE06 either.", "r²SCAN can give a metal moments that are too large, or that the real one lacks, and can choose the wrong order."], "caution": "The crystal's structure or ground state is in some doubt; see the notes after the results.", "structure": {"cell": {"a": 5.388, "c": 11.333}, "sites": [["Ag", "2a", 0, 0, 0], ["Zn", "4d", 0, 0.5, 0.25], ["Mn", "2b", 0, 0, 0.5], ["S", "8i", 0.2362, 0.2362, 0.3683]], "relaxed_in": "r²SCAN", "starting_structure": "a calculated one from the Alexandria database"}, "values": {"log_moment_slope_with_log_volume": 0.49, "hydrostatic_bulk_modulus_GPa": 69.8}, "ground_state": {"method": "r²SCAN", "program": "dft", "energy_above_hull_meV_per_atom": 65, "magnetic_order": "ferromagnetic"}, "notes_on_the_results": {"notes": ["With 2% less and more volume (steps of 0.02 in ln V), and the shape and atoms relaxed, in the same magnetic order, the pressure changes by +1.46 and −1.34 GPa, which is a bulk modulus of 69.8 GPa. Each 1% of volume changes a by 0.39% and c by 0.22%.", "The integral of the spin density's size, which is 0.60 μB per atom, changes by −0.98% when squeezed and by +0.99% when stretched, so d ln m/d ln V is 0.49. The net moment doesn't change.", "The remaining notes are on the crystal's structure and ground state.", "The Mn ions lie on a symmetry axis and, by a rough count from the net moment, may have their d level partly filled. Uniform strains that split it led to no clearly lower state, but no run started from a Jahn–Teller distortion that alternates from ion to ion. So r²SCAN could have missed a gap that needs such a distortion, or an order of the orbitals or charges."]}, "run_times": {"this_property": ["r²SCAN relaxation in a fixed cell, 5 runs (8 atoms, 600 k-points, spin-polarised): from 10 s to 30 s (both of those: 2 steps) on 16 vCPUs, summing to 88 s."]}}